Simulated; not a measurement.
{"formula": "Sr3HgBr8", "space_group": "R-3m", "property": "relaxed structure and formation energy", "method": {"name": "r²SCAN+rVV10", "program": "dft", "known_error": "On layered crystals in our tests, it missed measured formation enthalpies by 0.08 eV per atom and volumes by 1.9% on average. Its competing phases and elements may have used any of our builds. Put on one zero, their energies agreed within 0.13 meV per atom in nine of ten, but about one magnetic run in fifty ended in another state."}, "notes": ["A learned potential took the relaxation's first steps, and DFT finished it. No distortion of lower symmetry was looked for, except any that an order of spins or orbitals brings, so the crystal may be unstable against one.", "The values with spin–orbit coupling rest on a further run, with no atom moved. All the others leave it out.", "The hull is built from a list of measured and predicted phases of these elements, in the same method. Most of those were relaxed by a learned potential and then loosely by DFT, which in a few left the potential's cell as it was.", "A label such as Br1 counts that element's sites, in the structure's order.", "Our list of phases has no other structure of this formula, so none was compared.", "The gap of a halide in r²SCAN+rVV10 is typically 25 to 35% too narrow, by our tests."], "structure": {"cell": {"a": 8.881, "c": 18.215}, "sites": [["Sr", "9d", 0.5, 0, 0.5], ["Hg", "3b", 0, 0, 0.5], ["Br", "6c", 0, 0, 0.2521], ["Br", "18h", 0.1564, 0.8436, 0.5854]], "relaxed_in": "r²SCAN+rVV10", "before_relaxation": {"source": "a calculated one from the Alexandria database", "space_group": "R-3m", "cell": {"a": 8.969, "c": 20.429}, "sites": [["Sr", "9d", 0.5, 0, 0.5], ["Hg", "3b", 0, 0, 0.5], ["Br", "6c", 0, 0, 0.2449], ["Br", "18h", 0.1573, 0.8427, 0.5774]]}}, "values": {"formation_energy_eV_per_atom": -1.881, "energy_above_hull_meV_per_atom": 72, "cohesive_energy_eV_per_atom": 3.42, "band_gap_eV": 2.07, "gap_is_direct": true, "least_direct_gap_eV": 2.07, "density_g_per_cm3": 4.41, "volume_Å3_per_atom": 34.56, "magnetic_order": "none", "formation_energy_with_spin_orbit_eV_per_atom": -1.876, "band_gap_with_spin_orbit_eV": 2.0, "least_direct_gap_with_spin_orbit_eV": 2.0, "dimensions_of_bonding": 2, "is_polar": false, "nearest_neighbours_Å": {"Hg–Br": 2.86, "Sr–Br": 3.0}, "neighbours": {"Sr": "6 Br (2 at 3.00 and 4 at 3.07 Å) [SrBr₆ octahedron, angles 80 to 100°]", "Hg": "6 Br at 2.86 Å [HgBr₆ octahedron, angles 87 to 93°]", "Br1": "3 Sr at 3.00 Å", "Br2": "1 Hg at 2.86 Å and 2 Sr at 3.07 Å"}, "lowest_mixture_of_other_formulas": [{"formula": "SrBr2", "space_group": "P4/n", "share_of_atoms": 0.75, "formation_energy_eV_per_atom": -2.424, "structure_is_from": "the Materials Project"}, {"formula": "HgBr2", "space_group": "Cmc2_1", "share_of_atoms": 0.25, "formation_energy_eV_per_atom": -0.542, "structure_is_from": "the Materials Project"}], "energy_above_that_mixture_meV_per_atom": 72}, "notes_on_the_results": {"notes": ["Through its 6 Br, Sr shares edges with 4 Sr and 2 Hg. Through its 6 Br, Hg shares edges with 6 Sr.", "The strongest bonds, judged by their lengths, form layers, and the shortest contact between those is Br–Br at 3.81 Å.", "The formation energy is relative to fcc Sr (ferromagnetic in r²SCAN+rVV10, unlike the real metal; the moments lower that metal by about 8 meV per Sr atom), solid Hg and solid Br₂.", "No moments survive from a start with parallel spins.", "The band gap is direct, at Γ."]}, "run_times": {"relaxation_and_ground_state": ["The learned potential PET-MAD, first guess at the structure, which DFT may not use (12 atoms): 14 s on 4 vCPUs (AMD EPYC).", "r²SCAN+rVV10 single point, 2 runs (12 atoms, 3×3×3 k-mesh): 10 s and 20 s (spin-polarised) on 4 vCPUs (Intel Xeon).", "r²SCAN+rVV10 relaxation (12 atoms, 3×3×3 k-mesh, 6 steps): 25 s on 4 vCPUs (Intel Xeon).", "r²SCAN+rVV10 relaxation (12 atoms, 98 k-points, 2 steps): 11 s on 16 vCPUs (Intel Xeon).", "r²SCAN+rVV10 single point with band energies (12 atoms, 3×3×3 k-mesh, bands at 42 k-points): 11 s on 16 vCPUs (Intel Xeon).", "r²SCAN+rVV10 single point with band energies, 3 runs (12 atoms, 3×3×3 k-mesh): from 13 s (bands at 7 k-points) to 30 s (bands at 26 k-points) on 4 vCPUs (Intel Xeon), summing to 60 s.", "r²SCAN+rVV10+SOC single point with band energies (12 atoms, 3×3×3 k-mesh, bands at 10 k-points): 15 s on 16 vCPUs (Intel Xeon).", "Together these used 18 vCPU-minutes."]}}